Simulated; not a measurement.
{"formula": "Co2NiIr", "space_group": "I-4m2", "property": "relaxed structure and formation energy", "method": {"name": "r²SCAN", "program": "dft", "known_error": "On magnetic metals in our tests, it missed measured formation enthalpies by 0.08 eV per atom and volumes by 2% on average. Its competing phases and elements may have used any of our builds. Put on one zero, their energies agreed within 0.13 meV per atom in nine of ten, but about one magnetic run in fifty ended in another state."}, "notes": ["A learned potential took the relaxation's first steps, and DFT finished it. No distortion of lower symmetry was looked for, except any that an order of spins or orbitals brings, so the crystal may be unstable against one.", "The values with spin–orbit coupling rest on a further run, with no atom moved and the spins started along c. All the others leave it out.", "The hull is built from a list of measured and predicted phases of these elements, in the same method. Most of those were relaxed by a learned potential and then loosely by DFT, which in a few left the potential's cell as it was.", "In our tests the cohesive energies of 22 transition metals missed by 0.4 eV per atom on average, and a compound carries its elements' errors in proportion.", "The states at the Fermi level are averaged over about 0.1 eV.", "A label such as Co1 counts that element's sites, in the structure's order.", "The formation energy is relative to ferromagnetic fcc Co (lower in r²SCAN than its usual form), ferromagnetic fcc Ni and fcc Ir.", "Our list of phases has no other structure of this formula, so none was compared.", "r²SCAN puts the magnetic metals Cr, Fe and Co too low in energy beside many of their compounds, so one that has been made can seem unstable, most of all where that element is among its competing phases. In our tests, the formation energies of CoSb, Co₂P, Zr₂Co, HfCo₂, FeGe, FeSi and Cr₃Si lay about 0.1 to 0.2 eV per atom above measured ones, but those of Pt's alloys with Cr or Fe (CrPt₃, FePt, FePt₃ and Fe₃Pt) lay about as far below.", "The magnetic orders were compared without spin–orbit coupling, which is strong on Ir, and can change which is lowest.", "r²SCAN can give a metal moments that are too large, or that the real one lacks, and can choose the wrong order."], "structure": {"cell": {"a": 3.642, "c": 7.14}, "sites": [["Co", "2a", 0, 0, 0], ["Co", "2c", 0, 0.5, 0.25], ["Ni", "2b", 0, 0, 0.5], ["Ir", "2d", 0, 0.5, 0.75]], "relaxed_in": "r²SCAN", "before_relaxation": {"source": "a calculated one from the Alexandria database", "space_group": "I-4m2", "cell": {"a": 3.64, "c": 7.236}, "sites": [["Co", "2a", 0, 0, 0], ["Co", "2c", 0, 0.5, 0.25], ["Ni", "2b", 0, 0, 0.5], ["Ir", "2d", 0, 0.5, 0.75]]}}, "values": {"formation_energy_eV_per_atom": -0.005, "energy_above_hull_meV_per_atom": 13, "cohesive_energy_eV_per_atom": 5.31, "band_gap_eV": 0.0, "states_at_fermi_level_per_eV_per_atom": 0.68, "unenhanced_sommerfeld_coefficient_mJ_per_K2_per_mol_of_atoms": 1.6, "density_g_per_cm3": 12.93, "volume_Å3_per_atom": 11.84, "magnetic_order": "ferromagnetic", "kind_of_order_is_decided_in_this_method": true, "net_moment_μB_per_formula_unit": 5.58, "formation_energy_with_spin_orbit_eV_per_atom": -0.009, "band_gap_with_spin_orbit_eV": 0.0, "states_at_fermi_level_with_spin_orbit_per_eV_per_atom": 0.72, "dimensions_of_bonding": 3, "is_polar": false, "nearest_neighbours_Å": {"Co–Co": 2.55, "Co–Ir": 2.55, "Co–Ni": 2.55}, "neighbours": {"Co1": "4 Co at 2.55 Å, 4 Ir at 2.55 Å and 4 Ni at 2.58 Å [cuboctahedron]", "Co2": "4 Co at 2.55 Å, 4 Ni at 2.55 Å and 4 Ir at 2.58 Å [cuboctahedron]", "Ni": "8 Co (4 at 2.55 and 4 at 2.58 Å) and 4 Ir at 2.55 Å [cuboctahedron]", "Ir": "8 Co (4 at 2.55 and 4 at 2.58 Å) and 4 Ni at 2.55 Å [cuboctahedron]"}, "shortest_distances_of_other_pairs_Å": {"Ni–Ni": 3.64, "Ir–Ir": 3.64}, "lowest_mixture_of_other_formulas": [{"formula": "Co3Ni", "space_group": "P6_3/mmc", "share_of_atoms": 0.667, "formation_energy_eV_per_atom": -0.021, "structure_is_from": "the Materials Project"}, {"formula": "NiIr", "space_group": "I4_1/amd", "share_of_atoms": 0.167, "formation_energy_eV_per_atom": -0.021, "structure_is_from": "Alexandria"}, {"formula": "Ir", "share_of_atoms": 0.167}], "energy_above_that_mixture_meV_per_atom": 13}, "run_times": {"relaxation_and_ground_state": ["The learned potential PET-OMat, first guess at the structure, which DFT may not use (4 atoms): 8 s on 4 vCPUs (AMD EPYC).", "r²SCAN single point, 16 runs: from 7 s (4 atoms, 800 k-points, light settings) to 26 s (8 atoms, 400 k-points, spin-polarised, light settings) on 4 vCPUs (Intel Xeon), summing to 4.1 min.", "r²SCAN single point, 15 runs (8 atoms, spin-polarised): from 6 s (432 k-points, light settings) to 20 s (500 k-points, light settings) on 16 vCPUs, summing to 3.5 min.", "r²SCAN relaxation (4 atoms, 800 k-points, spin-polarised, 6 steps): 30 s on 4 vCPUs (Intel Xeon).", "r²SCAN relaxation, 4 runs (spin-polarised): from 12 s (8 atoms, 384 k-points, 6 steps) to 39 s (4 atoms, 4,500 k-points, 5 steps) on 16 vCPUs, summing to 1.7 min.", "r²SCAN single point with band energies (4 atoms, 4,500 k-points, bands at 392 k-points, spin-polarised): 11 s on 16 vCPUs (AMD EPYC).", "r²SCAN single point with density of states (4 atoms, 3,456 k-points, spin-polarised): 29 s on 16 vCPUs (Intel Xeon).", "r²SCAN+SOC single point with density of states (4 atoms, 3,456 k-points): 41 s on 16 vCPUs (Intel Xeon).", "Together these used 2.1 vCPU-hours."]}}